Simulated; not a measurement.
{"formula": "LaCuMgTe3", "space_group": "P2_1/m", "property": "band gap under pressure", "method": {"name": "r²SCAN+rVV10, from cells of slightly less and more volume with the shape and atoms relaxed, at 0 K", "program": "dft", "known_error": "In our tests of r²SCAN on nine mostly stiff crystals without moments, the gap's dE/d ln V was on average 1.0 eV from the measured one and its dE/dP 7 meV per GPa, though a soft crystal's error per GPa can be many times that."}, "notes": ["The slopes leave out spin–orbit coupling, which can change them.", "The remaining notes are on the crystal's structure and ground state.", "r²SCAN+rVV10 puts Cu's and Ag's filled d levels too high, so such a compound's gap is typically 0.6 to 1.1 eV too narrow, and can close.", "With spin–orbit coupling a gap in r²SCAN+rVV10 is usually too narrow, so it needn't be nearer the real one than the gap without."], "caution": "Some of these results are doubtful; see the notes after them.", "values": {"gap_slope_with_pressure_meV_per_GPa": -30.6, "gap_slope_with_log_volume_eV": 1.41, "least_direct_gap_slope_with_log_volume_eV": 0.9, "hydrostatic_bulk_modulus_GPa": 46.2}, "structure": {"cell": {"a": 8.638, "b": 4.252, "c": 9.331, "beta": 102.18}, "sites": [["La", "2e", 0.1776, 0.25, 0.2485], ["Cu", "2e", 0.0659, 0.25, 0.569], ["Mg", "2e", 0.6574, 0.25, 0.1527], ["Te", "2e", 0.1039, 0.25, 0.8621], ["Te", "2e", 0.5749, 0.25, 0.8388], ["Te", "2e", 0.7589, 0.25, 0.4748]], "relaxed_in": "r²SCAN+rVV10", "starting_structure": "a calculated one from the Alexandria database"}, "ground_state": {"method": "r²SCAN+rVV10", "program": "dft", "energy_above_hull_meV_per_atom": 29, "band_gap_eV": 0.63, "band_gap_with_spin_orbit_eV": 0.53, "magnetic_order": "none"}, "notes_on_the_results": {"notes": ["With 2% less and more volume (steps of 0.02 in ln V), and the shape and atoms relaxed, the pressure changes by +0.96 and −0.88 GPa, which is a bulk modulus of 46.2 GPa. Each 1% of volume changes a by 0.50%, b by 0.22% and c by 0.25%, and the angles too.", "The r²SCAN+rVV10 gap changes by −30 meV when squeezed and by +27 meV when stretched, so dE/d ln V is 1.41 eV and dE/dP is −30.6 meV per GPa.", "The least direct gap changes by −19 meV when squeezed and by +17 meV when stretched, so its dE/d ln V is 0.90 eV and its dE/dP is −19.6 meV per GPa.", "A slope of under 1 eV in the volume is within the method's error, so even its sign is unsure."]}, "run_times": {"this_property": ["r²SCAN+rVV10 relaxation in a fixed cell, 9 runs (12 atoms, 120 k-points): from 13 s (1 step) to 36 s (4 steps) on 16 vCPUs, summing to 3.7 min.", "r²SCAN+rVV10 single point with band energies, 3 runs (12 atoms, 72 k-points, bands at 45 k-points): 10 to 12 s each on 16 vCPUs (AMD EPYC), summing to 33 s.", "Together these used 67 vCPU-minutes."]}}